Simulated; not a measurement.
{"formula": "LaV(PO4)2", "space_group": "C2", "property": "electronic permittivity and Born charges", "method": {"name": "HSE06 perturbation theory, with the ions held, on the structure from r²SCAN+U (U = 1 eV on V), in its magnetic order and averaged over that order's domains", "program": "dft", "known_error": "In our tests of HSE06 on 15 magnetic insulators, beside four in which it gave no value or didn't finish, the electronic permittivity was typically 6% from the measured one, and no crystal's mean error was much over 10%, except in two compounds of Eu, whose values were 20 and 51% too high."}, "notes": ["The indices and the reflectance, at normal incidence, hold well below the gap and above the vibrations, and the polarisability is by Clausius and Mossotti's relation. A single permittivity is a mean over directions, and the single index and the reflectance follow from the mean electronic permittivity. The principal indices are listed lowest first, and the birefringence is their spread.", "Tensors have x along a and y in the plane of a and b, and a Born tensor is that of the atom at its site's listed position, with a row for each direction of the field. An element's sites are numbered in the structure's order.", "The structure's stability wasn't tested in HSE06.", "The remaining notes are on the crystal's structure and ground state.", "In our tests on oxides, the gap in r²SCAN with a U missed measured ones by 0.5 eV on average, and was about as often too wide as too narrow.", "r²SCAN+U can choose the wrong magnetic order, or give one to a crystal that really has none."], "values": {"electronic_permittivity": 3.15, "refractive_index": 1.77, "principal_refractive_indices": [1.752, 1.759, 1.813], "birefringence": 0.062, "reflectance_below_the_gap": 0.078, "electronic_polarisability_Å3_per_formula_unit": 15.1, "electronic_permittivity_tensor": [[3.2, 0, 0.1], [0, 3.07, 0], [0.1, 0, 3.18]], "born_charges_e": [{"site": "La", "mean": 4.15, "tensor": [[3.84, 0, 0.28], [0, 3.89, 0], [-0.35, 0, 4.73]]}, {"site": "V", "mean": 3.72, "tensor": [[4.44, 0, -0.22], [0, 3.2, 0], [0.81, 0, 3.52]]}, {"site": "P", "mean": 3.88, "tensor": [[3.83, -0.04, 0.62], [0.05, 4.22, 0.09], [0.08, 0.11, 3.6]]}, {"site": "O1", "mean": -2.0, "tensor": [[-1.55, -0.89, 0.18], [-0.76, -2.44, 0.21], [0.1, 0.17, -2.01]]}, {"site": "O2", "mean": -1.98, "tensor": [[-1.4, 0.78, -0.01], [0.75, -2.66, -0.1], [0.07, -0.07, -1.87]]}, {"site": "O3", "mean": -1.91, "tensor": [[-2.1, -0.21, 0.37], [-0.22, -1.53, -0.15], [0.57, -0.19, -2.1]]}, {"site": "O4", "mean": -1.93, "tensor": [[-2.92, 0.01, -1.18], [0.03, -1.13, 0.03], [-1.05, 0, -1.75]]}]}, "structure": {"cell": {"a": 7.942, "b": 5.236, "c": 7.281, "beta": 93.92}, "sites": [["La", "2a", 0, 0, 0], ["V", "2b", 0, 0.9639, 0.5], ["P", "4c", 0.1313, 0.4598, 0.2787], ["O", "4c", 0.0088, 0.2313, 0.2969], ["O", "4c", 0.0345, 0.7161, 0.2805], ["O", "4c", 0.1997, 0.4249, 0.087], ["O", "4c", 0.2385, 0.9528, 0.5599]], "relaxed_in": "r²SCAN+U (U = 1 eV on V)", "starting_structure": "a calculated one from the Alexandria database"}, "ground_state": {"method": "r²SCAN+U", "program": "dft", "energy_above_hull_meV_per_atom": 22, "magnetic_order": "antiferromagnetic"}, "run_times": {"this_property": ["HSE06 single point (24 atoms, 16 k-points, spin-polarised): 8.3 min on 16 vCPUs (AMD EPYC).", "HSE06 DFPT permittivity and Born charges with their ground state (24 atoms, 16 k-points, further k-points of its own for the field's response, spin-polarised): 5.1 min on 32 vCPUs (AMD EPYC).", "Together these used 4.9 vCPU-hours."]}}